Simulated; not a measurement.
{"material": "amorphous SiO₂/largely crystalline HfO₂ with an oxide layer of 75% Ca and 25% W", "family": "dipole layers between amorphous silica and largely crystalline hafnia", "design": {"dopant": "W", "codopant": "Ca", "share": 75}, "added_cations_1e14_per_cm2": {"Ca": 5.44, "W": 1.81}, "method": "Learned potentials made this structure. NEP89 quenched the two films, and PET-MAD relaxed them, and then, with every mass set to 25 u, melted the middle of the stack at 5000 K, held it at 3200 K for 4.5 ps, cooled it to 1400 K in 9 ps and then to 100 K, and relaxed it. r²SCAN at 500 eV (PAW, Γ point, dipole correction) then relaxed it for up to 12 steps, towards 0.12 eV/Å. Atoms tagged 0 stayed where the potentials put them, and those tagged 2 moved as one body. The undoped stacks' and crystalline oxides' values were calculated beforehand in the DFT code, with the same PAW files. A threshold shift is the vacuum step of a blank, which is the same stack with a layer of HfO₂, less this stack's.", "check_against_measurements": "This method missed its check: for six elements, differences between mean shifts were 0.32 V off, where 0.25 was allowed and predicting no change gives 0.44. That supports a large change's direction, and not its size. The other quantities are unchecked. No measured shift was compared for Ca. No measured shift was compared for W.", "limits": "There is no silicon channel, gate metal or fixed charge, and the layer was put at the interface by hand. The potentials have no explicit long-range electrostatics. PET-MAD's energies favour large dipoles more than r²SCAN's do, so it probably exaggerates differences between layers. The slab's free faces can set its gap. The melt's height is fixed by an assumed volume for each oxide, which the added thickness mostly repeats.", "note": "This is one small glass. Its step scatters from glass to glass by 0.6 to 1.2 V, depending on the layer, so only the mean of many is a prediction. A state's shares are as the DFT code divides it among the atoms, and another division would give other shares.", "zero_of_the_shifts": "The blank only adds HfO₂ to HfO₂, which should shift nothing, yet its vacuum step lies 0.26 ± 0.05 V from that of the stack with no layer, for an unknown cause. So the zero of these shifts is unsure by about that much, and those from the blank were mostly more negative than the measured ones.", "threshold_shift_of_all_cells_V": {"mean": -0.67, "standard_error": 0.084, "cells": 128, "mean_from_the_stack_with_no_layer": -0.406}, "r2SCAN": {"vacuum_step_hafnia_less_silica_eV": 0.568, "slab_gap_eV": 3.394, "highest_filled_state_shares": {"O": 0.95, "Si": 0.0, "Hf": 0.04, "Ca": 0.0, "W": 0.0}, "lowest_empty_state_shares": {"O": 0.64, "Si": 0.29, "Hf": 0.0, "Ca": 0.06, "W": 0.01}, "threshold_shift_V": -2.093, "largest_force_left_eV_per_angstrom": 0.083, "dopants": {"Ca": {"effective_coordination_number": 5.12, "oxygen_bond_angstrom": 2.35, "share_of_its_oxygens_on_Si": 0.44, "share_of_its_oxygens_on_Hf": 0.56}, "W": {"effective_coordination_number": 4.29, "oxygen_bond_angstrom": 1.808, "share_of_its_oxygens_on_Si": 0.0, "share_of_its_oxygens_on_Hf": 0.56}}, "Si_O_Si_bridges": 43, "oxygens_on_one_Si": 10, "O_O_bonds": 0}, "structure_from_the_learned_potentials": {"cell_angstrom": [10.5, 10.5, 29.0], "elements": "O Si Si O O O Si O O O O Si O Si Si O Si Si O O O Si Si O O O O O O O O O Si O O O Si Si O O O Si O O O O Si O Si O Si O O O O Si O O Si Si O O Si Si O O Si O Si O O O Hf O O Hf O O Hf O O O Hf Hf Hf O O Hf O O Hf O O Hf O O O Hf O O O O O O Hf Hf O O O O O O O O O O O Hf Hf O O O O O O Hf Hf O O Hf O O Hf Hf Hf O O O O Hf O Hf Hf Hf Ca O O Ca O O O O O Ca O Ca O Ca W W O Ca O O", "tags": "11011110011110101111101110110111100101000000001100000110011111001001000012212211222112212211122211111112211121121222122111212212221122222111122111111111111111111111", "positions_angstrom": [[1.672, 2.577, 9.459], [1.921, 8.158, 9.334], [0.545, 3.571, 8.78], [7.614, 10.441, 15.244], [10.376, 4.331, 10.053], [8.066, 1.853, 13.366], [6.052, 2.81, 10.735], [4.433, 6.752, 5.193], [5.133, 9.379, 5.689], [9.716, 8.709, 12.602], [4.875, 5.554, 9.421], [9.242, 5.19, 10.87], [5.931, 5.959, 15.292], [8.955, 9.348, 6.83], [6.663, 7.376, 15.015], [5.259, 4.156, 5.249], [9.213, 7.235, 13.209], [6.118, 4.368, 15.585], [7.614, 7.308, 13.63], [3.47, 0.915, 9.185], [8.503, 4.094, 11.897], [8.358, 6.497, 8.083], [4.502, 10.144, 9.138], [6.099, 3.221, 12.32], [6.838, 1.412, 10.527], [4.256, 7.725, 7.63], [8.682, 6.206, 9.679], [9.665, 6.259, 11.989], [6.817, 6.023, 8.007], [6.94, 10.183, 12.539], [6.628, 3.838, 17.048], [2.126, 8.214, 13.841], [6.99, 10.314, 10.936], [9.848, 2.943, 7.806], [9.446, 10.3, 8.044], [5.628, 9.72, 10.234], [4.066, 5.213, 5.627], [3.08, 2.046, 10.28], [5.896, 3.523, 7.659], [5.955, 1.586, 5.734], [10.474, 4.151, 5.516], [6.244, 3.152, 6.113], [1.408, 8.662, 7.867], [2.59, 8.597, 5.626], [10.284, 9.016, 5.904], [8.441, 7.936, 7.403], [7.599, 3.372, 13.045], [0.177, 0.196, 11.146], [6.064, 0.06, 6.347], [7.864, 3.404, 5.927], [1.165, 8.214, 6.334], [2.559, 4.74, 5.179], [1.379, 4.453, 7.683], [8.349, 9.509, 10.49], [2.802, 1.557, 11.75], [1.242, 4.994, 6.131], [0.971, 6.608, 6.162], [2.481, 6.637, 9.231], [7.086, 0.621, 13.872], [9.884, 9.315, 11.088], [5.614, 8.602, 14.969], [6.865, 3.96, 9.922], [9.262, 3.897, 6.591], [3.867, 6.323, 8.42], [3.248, 9.083, 9.609], [5.434, 0.229, 7.847], [4.122, 8.143, 6.032], [0.584, 8.385, 10.251], [6.134, 4.733, 8.721], [9.126, 5.378, 7.233], [7.634, 10.082, 6.19], [3.843, 5.244, 7.226], [2.328, 4.818, 19.638], [5.659, 7.762, 22.004], [5.658, 10.485, 21.81], [0.418, 2.454, 18.484], [9.159, 7.761, 22.002], [7.411, 5.275, 23.765], [0.492, 7.697, 18.653], [9.305, 3.696, 17.981], [9.161, 10.485, 21.811], [0.408, 2.835, 23.815], [9.159, 3.982, 23.392], [9.222, 5.018, 19.691], [7.584, 2.45, 18.328], [3.908, 5.276, 23.765], [9.157, 2.511, 22.002], [3.876, 7.639, 18.443], [3.908, 8.084, 23.817], [7.408, 2.834, 23.821], [9.156, 10.276, 19.681], [2.058, 3.552, 18.064], [4.473, 2.933, 10.332], [9.16, 9.232, 23.394], [0.409, 8.084, 23.817], [0.41, 0.026, 23.768], [2.189, 8.834, 18.293], [5.716, 5.158, 19.738], [9.984, 6.914, 14.549], [3.919, 1.09, 20.053], [7.52, 6.433, 20.131], [7.342, 9.17, 19.742], [0.307, 6.415, 20.21], [0.408, 5.276, 23.765], [2.159, 3.982, 23.392], [5.529, 10.252, 16.105], [1.784, 0.883, 17.975], [7.37, 3.89, 19.727], [7.409, 0.024, 23.768], [0.41, 9.195, 20.028], [3.953, 6.374, 20.174], [9.16, 5.235, 21.808], [9.157, 1.149, 18.177], [2.16, 10.484, 21.81], [5.659, 5.236, 21.809], [5.659, 2.511, 22.005], [7.374, 1.205, 20.099], [5.659, 3.982, 23.392], [7.408, 6.647, 22.292], [0.543, 2.247, 16.276], [5.535, 9.074, 17.826], [0.435, 3.896, 19.97], [2.159, 2.51, 22.003], [7.379, 4.079, 14.476], [3.909, 2.835, 23.818], [3.908, 1.395, 22.293], [7.484, 7.643, 18.382], [7.409, 8.083, 23.819], [2.158, 5.235, 21.809], [2.159, 9.231, 23.393], [0.438, 1.191, 20.152], [2.164, 6.315, 18.37], [0.408, 6.646, 22.291], [5.66, 9.232, 23.394], [0.407, 1.396, 22.292], [2.158, 7.762, 22.001], [3.909, 0.026, 23.769], [9.26, 8.878, 18.128], [0.83, 10.082, 15.38], [2.244, 10.288, 19.708], [5.704, 6.513, 18.25], [7.408, 1.396, 22.294], [3.908, 6.647, 22.291], [5.621, 10.4, 19.589], [10.12, 5.279, 16.209], [1.812, 5.487, 15.053], [5.586, 1.032, 14.344], [0.708, 0.405, 8.905], [3.434, 7.489, 16.3], [0.639, 7.566, 16.554], [7.635, 7.626, 16.303], [2.275, 1.573, 14.396], [4.716, 3.63, 15.373], [1.596, 10.394, 12.953], [6.013, 1.139, 17.798], [4.081, 2.551, 13.574], [3.657, 0.538, 16.314], [4.13, 2.691, 17.538], [1.754, 0.942, 16.009], [1.97, 7.218, 15.316], [4.225, 3.931, 19.41], [9.359, 9.018, 15.848], [4.037, 9.084, 19.898], [9.237, 6.342, 18.151]]}, "structure_after_r2SCAN": {"cell_angstrom": [10.5, 10.5, 29.0], "elements": "O Si Si O O O Si O O O O Si O Si Si O Si Si O O O Si Si O O O O O O O O O Si O O O Si Si O O O Si O O O O Si O Si O Si O O O O Si O O Si Si O O Si Si O O Si O Si O O O Hf O O Hf O O Hf O O O Hf Hf Hf O O Hf O O Hf O O Hf O O O Hf O O O O O O Hf Hf O O O O O O O O O O O Hf Hf O O O O O O Hf Hf O O Hf O O Hf Hf Hf O O O O Hf O Hf Hf Hf Ca O O Ca O O O O O Ca O Ca O Ca W W O Ca O O", "tags": "11011110011110101111101110110111100101000000001100000110011111001001000012212211222112212211122211111112211121121222122111212212221122222111122111111111111111111111", "positions_angstrom": [[1.72, 2.599, 9.402], [1.982, 8.194, 9.335], [0.545, 3.571, 8.78], [7.948, 10.81, 15.133], [10.442, 4.412, 10.021], [8.351, 2.155, 13.2], [6.198, 2.815, 10.612], [4.433, 6.752, 5.193], [5.133, 9.379, 5.689], [9.943, 8.897, 12.624], [4.876, 5.553, 9.421], [9.383, 5.376, 10.833], [6.115, 6.381, 15.162], [8.955, 9.348, 6.83], [6.897, 7.774, 14.876], [5.259, 4.156, 5.249], [9.414, 7.385, 13.166], [6.286, 4.794, 15.486], [7.815, 7.567, 13.482], [3.458, 0.883, 9.164], [8.558, 4.39, 11.823], [8.358, 6.497, 8.083], [4.557, 10.16, 9.172], [6.23, 3.294, 12.169], [7.022, 1.454, 10.368], [4.256, 7.725, 7.63], [8.755, 6.322, 9.648], [9.893, 6.471, 11.89], [6.817, 6.023, 8.007], [7.188, 10.428, 12.485], [6.913, 4.375, 16.926], [2.494, 8.795, 13.695], [7.137, 10.388, 10.887], [9.848, 2.943, 7.806], [9.446, 10.3, 8.044], [5.716, 9.809, 10.263], [4.066, 5.213, 5.627], [3.18, 2.117, 10.18], [5.896, 3.523, 7.659], [5.955, 1.586, 5.734], [10.474, 4.151, 5.516], [6.244, 3.152, 6.113], [1.408, 8.662, 7.867], [2.59, 8.597, 5.626], [10.284, 9.016, 5.904], [8.441, 7.936, 7.403], [7.694, 3.607, 12.931], [0.25, 0.345, 11.02], [6.064, 0.06, 6.347], [7.864, 3.404, 5.927], [1.165, 8.214, 6.334], [2.559, 4.74, 5.179], [1.379, 4.453, 7.683], [8.463, 9.513, 10.481], [2.969, 1.755, 11.686], [1.242, 4.994, 6.131], [0.971, 6.608, 6.162], [2.486, 6.652, 9.222], [7.402, 0.928, 13.757], [10.01, 9.432, 11.079], [5.932, 9.064, 14.759], [6.997, 3.995, 9.834], [9.262, 3.897, 6.591], [3.867, 6.323, 8.42], [3.348, 9.06, 9.59], [5.434, 0.229, 7.847], [4.122, 8.143, 6.032], [0.679, 8.484, 10.256], [6.134, 4.733, 8.721], [9.126, 5.378, 7.233], [7.634, 10.082, 6.19], [3.843, 5.244, 7.226], [2.661, 5.507, 19.446], [6.083, 8.405, 21.79], [6.082, 11.128, 21.596], [0.787, 3.076, 18.344], [9.582, 8.404, 21.788], [7.834, 5.918, 23.551], [0.892, 8.314, 18.414], [9.67, 4.286, 17.819], [9.585, 11.128, 21.596], [0.832, 3.477, 23.601], [9.582, 4.625, 23.178], [9.602, 5.631, 19.488], [7.948, 3.025, 18.142], [4.332, 5.919, 23.551], [9.581, 3.154, 21.788], [4.287, 8.261, 18.302], [4.332, 8.727, 23.603], [7.832, 3.477, 23.606], [9.553, 10.858, 19.464], [2.338, 4.276, 17.84], [4.639, 2.907, 10.12], [9.584, 9.874, 23.18], [0.833, 8.726, 23.602], [0.833, 0.669, 23.553], [2.592, 9.48, 18.076], [6.09, 5.722, 19.535], [10.138, 6.998, 14.501], [4.33, 1.73, 19.781], [7.934, 7.032, 19.912], [7.759, 9.767, 19.527], [0.778, 7.018, 19.973], [0.832, 5.919, 23.551], [2.583, 4.624, 23.177], [5.797, 10.706, 15.94], [2.246, 1.592, 17.777], [7.75, 4.489, 19.531], [7.832, 0.667, 23.553], [0.8, 9.79, 19.797], [4.332, 7.002, 19.974], [9.584, 5.878, 21.593], [9.555, 1.753, 18.005], [2.583, 11.127, 21.596], [6.083, 5.879, 21.595], [6.083, 3.154, 21.79], [7.756, 1.814, 19.886], [6.083, 4.625, 23.178], [7.832, 7.29, 22.077], [0.867, 2.898, 16.118], [5.926, 9.625, 17.679], [0.801, 4.497, 19.824], [2.583, 3.153, 21.788], [7.394, 4.358, 14.297], [4.333, 3.478, 23.604], [4.332, 2.038, 22.079], [7.884, 8.209, 18.188], [7.833, 8.726, 23.605], [2.582, 5.878, 21.594], [2.583, 9.874, 23.178], [0.872, 1.782, 19.947], [2.568, 6.962, 18.106], [0.832, 7.289, 22.077], [6.084, 9.875, 23.18], [0.831, 2.038, 22.078], [2.582, 8.405, 21.786], [4.332, 0.668, 23.554], [9.651, 9.465, 17.87], [1.004, 10.674, 15.271], [2.64, 10.912, 19.504], [6.09, 7.096, 18.081], [7.832, 2.039, 22.079], [4.332, 7.29, 22.077], [6.035, 10.995, 19.4], [10.868, 5.604, 16.127], [2.421, 6.091, 14.876], [5.933, 1.438, 14.205], [0.762, 0.436, 8.809], [3.963, 8.198, 16.162], [1.098, 8.133, 16.255], [7.896, 8.07, 16.125], [2.387, 2.12, 14.176], [4.893, 4.023, 15.356], [1.686, 10.812, 12.874], [6.364, 1.666, 17.592], [4.342, 2.879, 13.577], [3.911, 1.011, 15.99], [4.35, 3.118, 17.563], [2.004, 1.521, 15.824], [2.53, 7.814, 15.184], [4.537, 4.567, 19.249], [9.684, 9.318, 15.578], [4.424, 9.714, 19.737], [9.695, 6.937, 17.934]]}, "run_times": ["melt and quench of 2 cells with the learned potential PET-MAD, 64 runs (164 atoms): 2,000 to 4,723 s each on 4 vCPUs (AMD EPYC, Intel Xeon).", "r²SCAN relaxation, 128 runs (164 atoms): 108 to 701 s each on 16 vCPUs (AMD EPYC, Intel Xeon).", "HSE06 single point, 4 runs (164 atoms): 412 to 460 s each on 16 vCPUs (AMD EPYC)."]}